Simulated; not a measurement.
{"reaction": "MoCpMe(CO)3 + H2 → MoCpH(CO)3 + CH4", "what": "Exchange of Me in tricarbonyl(cyclopentadienyl)(methyl)molybdenum with H2, in the gas", "ligands": {"Cp": "cyclopentadienyl", "Me": "methyl", "CO": "carbonyl"}, "about": "Each species is calculated as one uncharged molecule in vacuum, in its lowest form found, whatever its form in a real solid, liquid or vapour. Molecules are chosen to fill series, and some have never been made.", "series": ["Exchange of Me in MoCpMe(CO)3 with a co-reactant, in the gas"], "method": {"program": "The DFT code, in Gaussian basis sets, with all electrons and scalar relativity (X2C).", "structures": "Shapes, conformers and spins were searched with the learned potential OrbMol-v2. The lowest few of each spin were then relaxed in PBE0-D3(BJ), which also gave the harmonic vibrations. That used x2c-TZVPPall on C and H, and the energies' basis on other atoms.", "energies": "Single points on those structures, each with a search for lower electronic states, in x2c-TZVPPall (quadruple zeta from K on) with added diffuse functions, and with no counterpoise correction. Open shells are unrestricted, and so is a singlet where that lowers it. Each species has the spin that is lowest in ωB97M-V, which is the main method. ωB97M(2) is a double hybrid. Its second-order term can fail badly for a partly filled d shell, above all in the first row.", "CCSD(T)": "On restricted Hartree–Fock orbitals, in x2c-TZVPPall, plus MP2's change on going to x2c-QZVPPall with added diffuse functions. Hf to Hg instead have cc-pwCVTZ-PP and cc-pwCVQZ-PP, with core potentials. The valence is correlated, with any shells just under it, and the rest is frozen. It isn't extrapolated to a complete basis.", "thermal_terms": "An ideal gas at 1 bar, of rigid rotors with PBE0-D3(BJ)'s unscaled harmonic vibrations. The entropy of modes under about 100 cm⁻¹ is damped by Grimme's formula. Only one conformer counts, so entropies and free energies of floppy molecules are rough. All the methods share these terms, and the spin–orbit shift.", "charges_and_bond_orders": "Intrinsic charges and spin populations come from the DFT code's own form of intrinsic atomic orbitals, and bond orders are Wiberg–Mayer indices in similar orbitals.", "spin_orbit_coupling": "Its shift is that of self-consistent two-component PBE0, in a triple-zeta basis with spin–orbit core potentials on heavy atoms. A light degenerate radical has its first-order lowering instead, and a free F, Cl or Br atom has its hydride's shift plus that lowering (an atom's from the DFT code's built-in PBE atom)."}, "check_against_measurements": "This reaction counts as unchecked, as the check had too few cases like it. On 30 measured exchange enthalpies (nearly all the mean, per ligand, of replacing all of a centre's halides, methyls or hydrides with HF or water), ωB97M-V is off by a mean of 5 kJ/mol (11%), and passes the marks that were set beforehand.", "check_of_the_search": "Of 139 random reactions that were searched again, with 2.5 times the effort and other random starts, 0 of 263 species and 2 of 32 saddles came out over 4 kJ/mol lower. The largest fall in a barrier was 41 kJ/mol (13%). The reaction enthalpies moved by a mean of 0.1 kJ/mol (0.04%). That leaves out 1 whose repeat hadn't ended.", "products_less_reactants": {"enthalpy_at_298_K_kJ_per_mol": {"ωB97M-V": -94.9, "PBE0-D3(BJ)": -99.0, "r²SCAN-D4": -92.7, "ωB97M(2)": -91.0, "CCSD(T)": -89.0}, "agreement": "The 5 values agree on its sign. They span 10 kJ/mol, or 11% of ωB97M-V's.", "its_parts_kJ_per_mol": {"ωB97M-V electronic energy": -104.5, "spin–orbit shift": 0.0, "PBE0-D3(BJ) zero-point energy": 13.0, "heating to 298 K": -3.4}, "PBE0-D3(BJ)_entropy_at_298_K_J_per_mol_K": 34, "ωB97M-V_Gibbs_energy_at_1_bar_kJ_per_mol": {"298 K": -105, "500 K": -111, "700 K": -116}, "D3(BJ)_dispersion's_part_of_PBE0's_value_kJ_per_mol": 10.3}, "barrier": {"path": "One step, in the reactant's spin, in which one molecule of the co-reactant binds to the centre, and passes a hydrogen to the leaving ligand's donor atom. No other mechanism was searched, and one may be faster. Oxidative addition followed by reductive elimination, a common path on a centre with d electrons to spare, wasn't searched.", "search": "It's the lowest found in 24 tries with the learned potential OrbMol-v2, refined in PBE0-D3(BJ). Only the potential's own saddle, which lies close by, was followed downhill to both sides.", "check_against_measurements": "This kind of step is unchecked, as the check had no such case. A check on 9 measured activation energies (of β-hydride elimination from alkyls of B, Al and Ga, and of the decay of SiH4, Si2H6 and GeH4) missed its marks, as only 5 gave a saddle in PBE0. With ωB97M-V added for such saddles, 9 of the same cases give one, and ωB97M-V is off by a mean of 10 kJ/mol (6.3%), and most on Si2H6, whose saddle lies under its products. Its changes between like molecules are 83% off, and too few are clear for a verdict.", "from_the_separate_reactants_to_the_saddle_without_tunnelling": {"enthalpy_at_298_K_kJ_per_mol": {"ωB97M-V": 200.5, "PBE0-D3(BJ)": 184.4, "r²SCAN-D4": 181.0, "ωB97M(2)": 204.6, "CCSD(T)": 201.8}, "agreement": "The 5 values agree on its sign. They span 24 kJ/mol, or 12% of ωB97M-V's.", "its_parts_kJ_per_mol": {"ωB97M-V electronic energy": 200.0, "spin–orbit shift": -0.1, "PBE0-D3(BJ) zero-point energy": 5.7, "heating to 298 K": -5.0}, "PBE0-D3(BJ)_entropy_at_298_K_J_per_mol_K": -100, "ωB97M-V_Gibbs_energy_at_1_bar_kJ_per_mol": {"298 K": 230, "500 K": 252, "700 K": 274}, "D3(BJ)_dispersion's_part_of_PBE0's_value_kJ_per_mol": -6.7}, "saddle_in_PBE0-D3(BJ)": {"imaginary_wavenumber_cm⁻¹": 497, "breaking": [{"bond": "H–H", "length_Å": 0.927, "order": 0.46}, {"bond": "Mo–C", "length_Å": 2.309, "order": 0.58}], "forming": [{"bond": "C–H", "length_Å": 1.612, "order": 0.27}, {"bond": "Mo–H", "length_Å": 1.811, "order": 0.34}], "moving_hydrogen's_intrinsic_charge_e": 0.12, "centre's_intrinsic_charge_e": 0.5, "atoms_Å": "Mo 0.000 0.000 0.000; C 1.096 2.164 1.713; C -0.225 1.626 1.675; C -0.855 2.163 0.516; C 0.085 3.028 -0.109; C 1.257 3.056 0.649; H 1.838 1.923 2.461; H -0.730 1.176 2.517; H -1.915 2.152 0.311; H -0.089 3.573 -1.026; H 2.173 3.562 0.382; C -0.914 -0.159 -2.114; H -0.289 -0.345 -2.988; H -1.161 0.904 -2.104; H -1.824 -0.748 -2.186; C -1.827 -0.653 0.474; O -2.866 -1.059 0.725; C 1.892 0.622 -0.620; O 2.934 0.856 -1.009; C 0.464 -1.370 1.343; O 0.683 -2.164 2.134; H 0.723 -1.480 -0.753; H 0.164 -1.121 -1.400"}}, "rates": {"method": "Transition-state theory for this one path, with no tunnelling or recrossing, for a free precursor molecule in 100 Pa of the co-reactant. It's capped where the step or its reverse would outrun the collisions of hard spheres 5 Å across. Oxidative addition followed by reductive elimination, a common path on a centre with d electrons to spare, wasn't searched. It's the forward rate alone, in the high-pressure limit, so a small molecule at a reactor's pressure can be far slower, and a surface far faster. The rates aren't checked against measurements, and an error of 10 kJ/mol changes one 8-fold at 300 °C. The methods share their entropies, whose error can be tenfold too, and isn't in the spread.", "200 °C": {"log10_of_the_rate_per_s": {"ωB97M-V": -17.5, "PBE0-D3(BJ)": -15.7, "r²SCAN-D4": -15.3, "ωB97M(2)": -18.0, "CCSD(T)": -17.6}, "spread_across_methods_in_powers_of_ten": 2.6, "in_ωB97M-V": {"set_by": "the saddle", "ΔH_kJ_per_mol": 199, "log10_of_the_prefactor_of_exp(−ΔH/RT)_per_s": 4.5}}, "300 °C": {"log10_of_the_rate_per_s": {"ωB97M-V": -13.6, "PBE0-D3(BJ)": -12.2, "r²SCAN-D4": -11.8, "ωB97M(2)": -14.0, "CCSD(T)": -13.7}, "spread_across_methods_in_powers_of_ten": 2.2, "in_ωB97M-V": {"set_by": "the saddle", "ΔH_kJ_per_mol": 198, "log10_of_the_prefactor_of_exp(−ΔH/RT)_per_s": 4.4}}, "400 °C": {"log10_of_the_rate_per_s": {"ωB97M-V": -10.9, "PBE0-D3(BJ)": -9.6, "r²SCAN-D4": -9.4, "ωB97M(2)": -11.2, "CCSD(T)": -11.0}, "spread_across_methods_in_powers_of_ten": 1.8, "in_ωB97M-V": {"set_by": "the saddle", "ΔH_kJ_per_mol": 198, "log10_of_the_prefactor_of_exp(−ΔH/RT)_per_s": 4.5}}}, "species": [{"species": "MoCpMe(CO)3", "name": "tricarbonyl(cyclopentadienyl)(methyl)molybdenum", "formula": "C9H8MoO3", "spin": "singlet", "spins_tried": ["singlet", "triplet", "quintet"], "starts_relaxed": {"by the learned potential": 38, "by DFT, until clearly higher": 3}, "in_PBE0-D3(BJ)": {"bonds_to_the_centre": [{"ligand": "Cp", "count": 1, "binds": "by 5 of its 5 possible donor atoms", "distances_Å": {"Mo–C": [2.318, 2.318, 2.355, 2.355, 2.376]}, "sum_of_those_bonds'_orders": 1.21, "ligand's_intrinsic_charge_e": -0.23}, {"ligand": "Me", "count": 1, "distances_Å": {"Mo–C": 2.298}, "bond_order": 0.63, "relaxed_force_constant_N_per_m": 142, "ligand's_intrinsic_charge_e": -0.2}, {"ligand": "CO", "count": 3, "distances_Å": {"Mo–C": 1.971}, "bond_order": 0.99, "relaxed_force_constant_N_per_m": 280, "ligand's_intrinsic_charge_e": -0.05}], "angles_degrees": {"C–Mo–C": [72, 78, 104, 131], "C–Mo–Cp": [111, 119, 127]}, "centre's_charge_e": {"intrinsic": 0.58, "Bader": 1.39}, "dipole_moment_D": 3.94, "highest_filled_level_eV": -6.41, "orbital_gap_eV": 5.11, "zero_point_energy_kJ_per_mol": 386.9, "entropy_at_298_K_J_per_mol_K": 474, "strongest_harmonic_infrared_bands_[cm⁻¹,km/mol]": [[518, 63], [592, 62], [830, 67], [2047, 2094], [2121, 751]], "atoms_Å": "Mo 0.000 0.000 0.000; C 0.815 1.625 1.439; C -0.541 1.373 1.788; C -1.356 1.792 0.707; C -0.506 2.301 -0.302; C 0.832 2.199 0.143; H 1.677 1.439 2.060; H -0.890 0.962 2.722; H -2.433 1.746 0.666; H -0.824 2.685 -1.258; H 1.707 2.515 -0.402; C -0.572 -0.023 -2.226; H -0.513 -0.998 -2.702; H 0.099 0.661 -2.746; H -1.595 0.344 -2.308; C -1.451 -1.312 -0.243; O -2.319 -2.043 -0.388; C 1.515 -0.756 -1.009; O 2.403 -1.158 -1.608; C 0.582 -1.460 1.192; O 0.919 -2.311 1.881"}}, {"species": "H2", "name": "hydrogen", "formula": "H2", "smiles": "[H][H]", "spin": "singlet"}, {"species": "MoCpH(CO)3", "name": "tricarbonyl(cyclopentadienyl)hydridomolybdenum", "formula": "C8H6MoO3", "spin": "singlet", "spins_tried": ["singlet", "triplet", "quintet"], "starts_relaxed": {"by the learned potential": 38, "by DFT, until clearly higher": 3}, "in_PBE0-D3(BJ)": {"bonds_to_the_centre": [{"ligand": "Cp", "count": 1, "binds": "by 5 of its 5 possible donor atoms", "distances_Å": {"Mo–C": [2.329, 2.334, 2.355, 2.358, 2.377]}, "sum_of_those_bonds'_orders": 1.15, "ligand's_intrinsic_charge_e": -0.25}, {"ligand": "H", "count": 1, "distances_Å": {"Mo–H": 1.7}, "bond_order": 0.58, "relaxed_force_constant_N_per_m": 206, "ligand's_intrinsic_charge_e": -0.04}, {"ligand": "CO", "count": 2, "distances_Å": {"Mo–C": 1.963}, "bond_order": 1.03, "relaxed_force_constant_N_per_m": 302, "ligand's_intrinsic_charge_e": -0.06}, {"ligand": "CO", "count": 1, "distances_Å": {"Mo–C": 1.976}, "bond_order": 1.03, "relaxed_force_constant_N_per_m": 277, "ligand's_intrinsic_charge_e": -0.06}], "angles_degrees": {"C–Mo–C": [80, 104], "C–Mo–Cp": [124, 126], "C–Mo–H": [64, 65, 120], "Cp–Mo–H": [117]}, "centre's_charge_e": {"intrinsic": 0.47, "Bader": 1.33}, "dipole_moment_D": 4.08, "highest_filled_level_eV": -6.6, "orbital_gap_eV": 5.54, "zero_point_energy_kJ_per_mol": 308.8, "entropy_at_298_K_J_per_mol_K": 453, "strongest_harmonic_infrared_bands_[cm⁻¹,km/mol]": [[598, 46], [691, 48], [827, 51], [2051, 2179], [2126, 740]], "atoms_Å": "Mo 0.000 0.000 0.000; C 1.655 1.348 0.942; C 0.992 0.700 2.018; C 1.233 -0.688 1.913; C 2.035 -0.909 0.769; C 2.297 0.348 0.166; H 1.689 2.411 0.764; H 0.416 1.184 2.790; H 0.863 -1.447 2.584; H 2.391 -1.866 0.421; H 2.902 0.514 -0.711; H 0.048 -1.159 -1.243; C -0.200 0.723 -1.814; O -0.280 1.140 -2.878; C -1.625 1.097 0.245; O -2.571 1.728 0.379; C -1.356 -1.423 0.094; O -2.114 -2.279 0.153"}}, {"species": "CH4", "name": "methane", "formula": "CH4", "smiles": "C", "spin": "singlet"}], "run_times": ["search over shapes, conformers and spins, with the learned potential OrbMol-v2, 4 runs (2 to 21 atoms): 10 to 168 s each on 4 vCPUs (AMD EPYC).", "PBE0-D3(BJ) relaxations and vibrations, in the DFT code (21 atoms): 324 s on 16 vCPUs (AMD EPYC).", "single points in four functionals, with PBE0's charges and bond orders, in the DFT code, 2 runs (21 to 23 atoms): 127 to 298 s each on 16 vCPUs (AMD EPYC).", "PBE0-D3(BJ) relaxations and vibrations, in the DFT code, 2 runs (2 to 5 atoms): 3 to 7 s each on 4 vCPUs (AMD EPYC).", "single points in four functionals, with PBE0's charges and bond orders, in the DFT code, 2 runs (2 to 5 atoms): 10 to 14 s each on 4 vCPUs (AMD EPYC).", "PBE0-D3(BJ) relaxations and vibrations, in the DFT code (18 atoms): 489 s on 8 vCPUs (AMD EPYC).", "single points in four functionals, with PBE0's charges and bond orders, in the DFT code (18 atoms): 162 s on 8 vCPUs (AMD EPYC).", "PBE0 single points without and with spin–orbit coupling, in the DFT code, 3 runs (18 to 23 atoms): 15 to 27 s each on 8 vCPUs (AMD EPYC).", "CCSD(T) in a triple-zeta basis, and MP2 in a quadruple-zeta one, in the DFT code, 2 runs (21 to 23 atoms): 34 to 44 s each on one H200.", "PBE0 single points without and with spin–orbit coupling, in the DFT code, 2 runs (2 to 5 atoms): 3 s each on 4 vCPUs (AMD EPYC).", "CCSD(T) in a triple-zeta basis, and MP2 in a quadruple-zeta one, in the DFT code, 2 runs (2 to 5 atoms): 3 to 5 s each on 4 vCPUs (AMD EPYC).", "CCSD(T) in a triple-zeta basis, and MP2 in a quadruple-zeta one, in the DFT code (18 atoms): 23 s on one H100.", "search for the saddle point, with the learned potential OrbMol-v2 (23 atoms): 593 s on 4 vCPUs (AMD EPYC).", "PBE0-D3(BJ) saddle search and vibrations, in the DFT code (23 atoms): 142 s on 16 vCPUs (AMD EPYC)."]}